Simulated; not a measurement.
{"formula": "NaPuWMoO8", "space_group": "I-4", "property": "band gap", "method": {"name": "HSE06, without phonons or spin–orbit coupling", "program": "dft", "known_error": "We have no test on such magnets, and in our tests on four magnetic dioxides of actinides HSE06 missed the measured gap by 0.3 eV on average."}, "notes": ["The least direct gap is taken within one spin.", "HSE06's band edges were sought on its k-mesh, at points where the ground state's bands lie at or near their edges, and where its own levels pointed to a narrower gap. So a place that symmetry doesn't fix is usually taken from those bands, and is only rough.", "HSE06 with spin–orbit coupling isn't set up here for magnets.", "Spin–orbit coupling, which is left out, splits a partly filled f shell, and may change this gap markedly.", "Coordinates of k are in the reciprocal axes of the conventional cell.", "The remaining notes are on the crystal's structure and ground state.", "A partly filled 5f shell has several states in r²SCAN, and a calculation can end in one that is up to 0.1 eV per atom above the lowest, with another gap and another ranking of the magnetic orders.", "r²SCAN puts the filled 5f levels of plutonium too high and the empty ones too low, so the real gap may be much wider than r²SCAN's, as it was by 1.5 to 2 eV in our tests of three dioxides.", "r²SCAN can choose the wrong magnetic order, or give one to a crystal that really has none."], "caution": "The crystal's structure or ground state is in some doubt; see the notes after the results.", "structure": {"cell": {"a": 5.285, "c": 11.374}, "sites": [["Na", "2a", 0, 0, 0], ["Pu", "2c", 0, 0.5, 0.25], ["W", "2d", 0, 0.5, 0.75], ["Mo", "2b", 0, 0, 0.5], ["O", "8g", 0.1467, 0.236, 0.4116], ["O", "8g", 0.1557, 0.7406, 0.8339]], "relaxed_in": "r²SCAN", "starting_structure": "a calculated one from the Open Quantum Materials Database"}, "values": {"band_gap_eV": 2.62, "gap_type": "indirect", "valence_top_at": "near k = (0.09, 0.39, 0)", "conduction_bottom_at": "zone-boundary point k = (0, 0, 1)", "least_direct_gap_eV": 2.7, "least_direct_gap_at": "zone-boundary point k = (0, 0, 1)", "band_gap_with_spin_orbit_eV": null}, "ground_state": {"method": "r²SCAN", "program": "dft", "energy_above_hull_meV_per_atom": null, "band_gap_eV": 0.75, "magnetic_order": "ferromagnetic", "kind_of_order_is_decided_in_this_method": false}, "notes_on_the_results": {"notes": ["Both edges belong to the majority spin.", "The ground state has less symmetry than the structure that is given, so an edge may lie at only some of the k-points that this structure makes equivalent.", "The remaining notes are on the crystal's structure and ground state.", "The ground state's moments on plutonium are the spins alone, without the orbital moments that spin–orbit coupling brings. The real moments on plutonium, and their order, may be quite different, or they may vanish.", "The magnetic order is undecided, since the lowest states are too close to rank with confidence.", "The gap depends on the order: in r²SCAN and on the same k-points, another state, with opposed spins and no net moment, has a gap that is 0.08 eV wider.", "An order of the f orbitals strains the crystal by up to 0.3% and shifts atoms by up to 0.03 Å, which is averaged out in the structure that is given.", "The f electrons can settle in several states here, and a plain start needn't reach the lowest. So after a first relaxation and search of the magnetic orders, the DFT code searched for it, on coarse settings and with no symmetry imposed. The r²SCAN structure and order were then found again, starting from that search's orbitals, which may have less symmetry than the structure that is given. A lower state may still exist, as in a larger cell. The crystal isn't compared with competing phases, since their orbitals weren't searched in that way. The ground state wasn't run with spin–orbit coupling, since such a run can't be started from chosen orbitals here."]}, "run_times": {"this_property": ["HSE06 single point with band energies, 3 runs (12 atoms, 45 k-points, bands at 9 k-points, spin-polarised): 4.7 to 15 min each on 16 vCPUs (Intel Xeon), summing to 28 min.", "PBEsol+U single point (12 atoms, 16 k-points, spin-polarised): 24 s on 4 vCPUs (Intel Xeon).", "PBEsol+U single point (12 atoms, 16 k-points, spin-polarised): 14 s on 16 vCPUs (Intel Xeon).", "PBEsol+U search for the lowest filling of the orbitals (12 atoms, 16 k-points, spin-polarised, light settings): 55 s on 4 vCPUs (Intel Xeon).", "Together these used 7.5 vCPU-hours."]}}